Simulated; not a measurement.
{"formula": "TlBe2PuF8", "space_group": "R-3", "property": "relaxed structure and formation energy", "method": {"name": "r²SCAN", "program": "dft", "known_error": "On compounds of Pa to Cm in our tests, with or without rVV10, it missed over 50 measured formation enthalpies by 0.07 to 0.08 eV per atom and 147 volumes by 2.2% on average."}, "notes": ["The values with spin–orbit coupling rest on a further run, with no atom moved and the spins started along c. All the others leave it out. With Pa to Cm we haven't tested the coupling's effect on the formation energy against measurement, and it can differ much between functionals and between programs.", "The hull is built from a list of measured and predicted phases of these elements, in the same method. Most of those were relaxed by a learned potential and then loosely by DFT, which in a few left the potential's cell as it was.", "In our tests the cohesive energies of Th to Cm missed by up to 1 eV per atom.", "Without spin–orbit coupling, which lowers free atoms of Tl, Pb, Bi and Po, the cohesive energy is too high.", "The density takes Pu's mass number as 244.", "A label such as F1 counts that element's sites, in the structure's order.", "Our list of phases has no other structure of this formula, so none was compared.", "A partly filled 5f shell has several states in r²SCAN, and a calculation can end in one that is up to 0.1 eV per atom above the lowest, with another gap and another ranking of the magnetic orders.", "The moments on plutonium are the spins alone, without the orbital moment, which opposes the spin and is usually as large or larger. The real moments on plutonium, and their order, may be quite different, or they may vanish. With five 5f electrons plutonium's real moment is about 1 μB at most, and with six it is zero, so a larger spin here doesn't mean a larger real moment.", "Plutonium has no stable isotope, so this crystal is radioactive.", "Its two gaps alone don't show whether spin–orbit coupling has inverted the bands.", "With spin–orbit coupling a gap in r²SCAN is usually too narrow, unless the bands are inverted, so it needn't be nearer the real one than the gap without.", "r²SCAN can choose the wrong magnetic order, or give one to a crystal that really has none."], "caution": "Some of these results are doubtful; see the notes after them.", "structure": {"cell": {"a": 4.973, "c": 25.203}, "sites": [["Tl", "3a", 0, 0, 0], ["Be", "6c", 0, 0, 0.2493], ["Pu", "3b", 0, 0, 0.5], ["F", "6c", 0, 0, 0.308], ["F", "18f", -0.0047, 0.2887, 0.2244]], "relaxed_in": "r²SCAN", "before_relaxation": {"source": "a calculated one from the Alexandria database", "space_group": "R-3", "cell": {"a": 5.173, "c": 24.501}, "sites": [["Tl", "3a", 0, 0, 0], ["Be", "6c", 0, 0, 0.2493], ["Pu", "3b", 0, 0, 0.5], ["F", "6c", 0, 0, 0.3101], ["F", "18f", 0.0079, 0.2877, 0.2238]]}}, "values": {"formation_energy_eV_per_atom": -3.413, "energy_above_hull_meV_per_atom": 74, "cohesive_energy_eV_per_atom": 5.08, "band_gap_eV": 1.03, "gap_is_direct": false, "least_direct_gap_eV": 1.04, "density_g_per_cm3": 5.71, "volume_Å3_per_atom": 14.99, "magnetic_order": "ferromagnetic", "kind_of_order_is_decided_in_this_method": false, "net_moment_μB_per_formula_unit": 5.0, "formation_energy_with_spin_orbit_eV_per_atom": -3.377, "band_gap_with_spin_orbit_eV": 0.56, "dimensions_of_bonding": 3, "is_polar": false, "nearest_neighbours_Å": {"Be–F": 1.48, "Pu–F": 2.31, "Tl–F": 2.94}, "neighbours": {"Tl": "12 F (6 at 2.94 and 6 at 3.26 Å)", "Be": "4 F (1 at 1.48 and 3 at 1.58 Å) [BeF₄ tetrahedron, angles 105 to 113°]", "Pu": "6 F at 2.31 Å [PuF₆ octahedron, angles 84 to 96°]", "F1": "1 Be at 1.48 Å and 3 Tl at 2.94 Å", "F2": "1 Be at 1.58 Å, 1 Pu at 2.31 Å and 1 Tl at 3.26 Å"}, "shortest_distances_of_other_pairs_Å": {"Be–Pu": 3.55, "Tl–Be": 3.57}, "lowest_mixture_of_other_formulas": [{"formula": "TlBeF3", "space_group": "Pnma", "share_of_atoms": 0.417, "formation_energy_eV_per_atom": -2.912, "structure_is_from": "Alexandria"}, {"formula": "PuF3", "space_group": "P6_3cm", "share_of_atoms": 0.333, "formation_energy_eV_per_atom": -4.194, "structure_is_by_analogy": true}, {"formula": "BeF2", "space_group": "P3_121", "share_of_atoms": 0.25, "formation_energy_eV_per_atom": -3.503, "structure_is_from": "the Materials Project"}], "energy_above_that_mixture_meV_per_atom": 74}, "notes_on_the_results": {"notes": ["DFT reaches this structure both by itself and after a learned potential has taken the relaxation's first steps. No distortion of lower symmetry was looked for, except any that an order of spins or orbitals brings, so the crystal may be unstable against one.", "The lowest orders that were compared lie within 1 meV per magnetic atom of each other, so in this method the crystal would order only below about 10 K, if at all, unless other pairs of spins couple more strongly.", "Through its 12 F, Tl shares edges with 6 Tl and 6 Be, and corners with 6 Pu. Through its 4 F, Be shares edges with 3 Tl, and corners with 3 Pu. Through its 6 F, Pu shares corners with 6 Tl and 6 Be.", "The formation energy is relative to hcp Tl, hcp Be, distorted δ-Pu (not its usual form, antiferromagnetic in r²SCAN, unlike the real metal) and F₂ molecules.", "The magnetic order is undecided, since the lowest states are too close to rank with confidence.", "The band gap is indirect, from the zone-boundary point k = (0, 0, 1.5) to the zone-boundary point k = (0, 0.5, 1). Both edges of the gap belong to the majority spin. The least direct gap within one spin lies at the zone-boundary point k = (0, 0.5, 1). r²SCAN puts the filled 5f levels of plutonium too high and the empty ones too low, so the real gap may be much wider than r²SCAN's, as it was by 1.5 to 2 eV in our tests of three dioxides. Here k is in the reciprocal axes of the conventional cell."]}, "run_times": {"relaxation_and_ground_state": ["The learned potential PET-OMat, first guess at the structure, which DFT may not use (12 atoms): 12 s on 4 vCPUs (AMD EPYC).", "r²SCAN single point, 6 runs (spin-polarised): from 16 s (12 atoms, 32 k-points, light settings) to 36 s (24 atoms, 16 k-points, light settings) on 4 vCPUs, summing to 2.6 min.", "r²SCAN relaxation, 4 runs (spin-polarised): from 30 s (12 atoms, 49 k-points, 6 steps) to 94 s (12 atoms, 49 k-points, 14 steps) on 16 vCPUs (Intel Xeon), summing to 3.7 min.", "r²SCAN single point with band energies, 2 runs (12 atoms, 256 k-points, spin-polarised): 15 s (bands at 62 k-points) and 32 s (bands at 80 k-points) on 16 vCPUs (Intel Xeon).", "r²SCAN single point with band energies (12 atoms, 32 k-points, bands at 16 k-points, spin-polarised): 32 s on 4 vCPUs (Intel Xeon).", "r²SCAN+SOC single point with band energies, 2 runs (12 atoms, 32 k-points): 26 s (bands at 16 k-points) and 81 s (with a search for the band edges over many further k-points) on 16 vCPUs (Intel Xeon).", "Together these used 1.9 vCPU-hours."]}}